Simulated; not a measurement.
{"material": "amorphous SiO₂/largely crystalline HfO₂ with an oxide layer of 75% Dy and 25% B", "family": "dipole layers between amorphous silica and largely crystalline hafnia", "design": {"dopant": "Dy", "codopant": "B", "share": 25}, "added_cations_1e14_per_cm2": {"B": 1.81, "Dy": 5.44}, "method": "Learned potentials made this structure. NEP89 quenched the two films, and PET-MAD relaxed them, and then, with every mass set to 25 u, melted the middle of the stack at 5000 K, held it at 3200 K for 4.5 ps, cooled it to 1400 K in 9 ps and then to 100 K, and relaxed it. r²SCAN in our DFT code at 500 eV (PAW, Γ point, dipole correction) then relaxed it for up to 12 steps, towards 0.12 eV/Å. Atoms tagged 0 stayed where the potentials put them, and those tagged 2 moved as one body. The undoped stacks' and crystalline oxides' values were calculated beforehand in our DFT code, with the same PAW files. A threshold shift is the vacuum step of a blank, which is the same stack with a layer of HfO₂, less this stack's. The learned potential is poor for open 4f shells, so it melted Y in place of Dy, and only the DFT relaxation tells the two apart. There Dy is trivalent, with its 4f electrons held in the core, so their levels are left out of the gap.", "check_against_measurements": "This method missed its check: for six elements, differences between mean shifts were 0.32 V off, where 0.25 was allowed and predicting no change gives 0.44. That supports a large change's direction, and not its size. The other quantities are unchecked. No measured shift was compared for B. Measured with Dy alone, in other stacks: about −0.25 V from a 1 nm cap, of which an unknown share reached the interface (Van Elshocht et al., Journal of Vacuum Science and Technology B 27, 209, 2009).", "limits": "There is no silicon channel, gate metal or fixed charge, and the layer was put at the interface by hand. The potentials have no explicit long-range electrostatics. PET-MAD's energies favour large dipoles more than r²SCAN's do, so it probably exaggerates differences between layers. The slab's free faces can set its gap. The melt's height is fixed by an assumed volume for each oxide, which the added thickness mostly repeats.", "note": "This is one small glass. Its step scatters from glass to glass by 0.6 to 1.2 V, depending on the layer, so only the mean of many is a prediction. A state's shares are as our DFT code divides it among the atoms, and another division would give other shares.", "caution": "Some of these results are doubtful; see the notes after them.", "zero_of_the_shifts": "The blank only adds HfO₂ to HfO₂, which should shift nothing, yet its vacuum step lies 0.26 ± 0.05 V from that of the stack with no layer, for an unknown cause. So the zero of these shifts is unsure by about that much, and those from the blank were mostly more negative than the measured ones. This layer's mean shift is negative from the blank and positive from the stack with no layer, so the calculation doesn't show which way it moves a threshold.", "threshold_shift_of_all_cells_V": {"mean": -0.259, "standard_error": 0.069, "cells": 128, "mean_from_the_stack_with_no_layer": 0.006}, "r2SCAN": {"vacuum_step_hafnia_less_silica_eV": -0.735, "slab_gap_eV": 4.105, "highest_filled_state_shares": {"O": 0.95, "Si": 0.0, "Hf": 0.05, "Dy": 0.0, "B": 0.0}, "lowest_empty_state_shares": {"O": 0.56, "Si": 0.09, "Hf": 0.24, "Dy": 0.1, "B": 0.0}, "threshold_shift_V": -0.181, "largest_force_left_eV_per_angstrom": 0.069, "dopants": {"B": {"effective_coordination_number": 3.44, "oxygen_bond_angstrom": 1.427, "share_of_its_oxygens_on_Si": 0.14, "share_of_its_oxygens_on_Hf": 0.71}, "Dy": {"effective_coordination_number": 5.49, "oxygen_bond_angstrom": 2.279, "share_of_its_oxygens_on_Si": 0.4, "share_of_its_oxygens_on_Hf": 0.6}}, "Si_O_Si_bridges": 41, "oxygens_on_one_Si": 14, "O_O_bonds": 0}, "structure_from_the_learned_potentials": {"cell_angstrom": [10.5, 10.5, 30.0], "elements": "O O O O O O O O O O Si O O Si O Si O Si Si Si O O Si O Si Si O O O O O O O O O Si Si Si Si O O O O Si Si Si Si O O O O O O Si O Si Si Si O Si Si O O O Si O O O O O O O O O Hf O O Hf O O O O Hf Hf O Hf Hf O O O O O O O Hf Hf Hf O O O Hf O O O O Hf O O O O O Hf Hf O O O O Hf O O O Hf Hf O O Hf Hf O O O Hf O Hf O O Hf Hf O Hf O Hf O O O O O Dy B O Dy O Dy O O O O Dy O O O O B Dy Dy", "tags": "11111101011001100110110011000111111010000000110010101101010001010100000021221212222211112112111112211221111222121222221121212211222221111121221111111111111111111111", "positions_angstrom": [[9.908, 3.486, 10.651], [1.966, 8.825, 15.649], [8.874, 9.771, 10.832], [0.572, 0.962, 10.897], [2.385, 5.737, 12.803], [6.527, 2.754, 13.9], [4.453, 9.65, 7.143], [7.024, 0.249, 14.881], [8.537, 1.467, 6.694], [9.722, 5.926, 11.516], [3.089, 4.608, 11.866], [7.376, 3.233, 5.381], [0.946, 4.693, 7.383], [4.967, 3.26, 14.082], [6.119, 10.424, 10.88], [6.876, 3.673, 9.305], [5.668, 2.308, 6.906], [4.516, 1.291, 16.227], [0.795, 2.621, 10.683], [7.638, 4.477, 6.422], [7.606, 4.647, 10.359], [6.946, 2.124, 9.798], [7.037, 1.801, 6.167], [3.736, 7.984, 9.202], [10.058, 1.299, 15.559], [10.154, 10.293, 9.986], [4.227, 7.091, 6.795], [0.634, 2.072, 6.975], [2.06, 8.692, 7.276], [7.13, 8.791, 12.586], [4.28, 3.815, 12.696], [3.705, 5.463, 10.551], [0.807, 2.322, 15.493], [1.854, 3.473, 11.682], [10.311, 10.246, 15.085], [10.15, 5.696, 7.407], [7.515, 10.08, 11.67], [1.544, 3.213, 7.712], [5.978, 0.838, 9.554], [6.539, 0.26, 5.79], [0.088, 8.867, 9.109], [5.784, 6.479, 8.772], [7.687, 3.846, 7.92], [4.573, 2.698, 8.032], [6.068, 7.534, 12.612], [4.598, 6.743, 9.91], [0.469, 8.68, 7.527], [9.09, 5.178, 6.282], [5.345, 7.359, 11.199], [5.279, 3.87, 8.947], [4.98, 7.895, 13.773], [10.352, 9.984, 6.751], [3.178, 1.431, 17.154], [7.514, 1.437, 13.96], [9.738, 0.863, 8.882], [0.375, 8.7, 15.297], [5.798, 6.813, 7.165], [9.22, 4.982, 10.337], [4.536, 1.378, 8.988], [9.944, 0.983, 7.281], [3.575, 8.362, 7.613], [6.921, 6.196, 12.998], [6.461, 5.6, 6.336], [9.39, 1.524, 17.022], [6.073, 9.755, 7.006], [4.672, 10.159, 16.09], [9.519, 5.755, 8.9], [6.605, 8.215, 6.854], [3.15, 3.108, 7.372], [6.627, 10.364, 8.422], [1.504, 2.949, 9.3], [10.481, 7.232, 7.01], [4.59, 1.5, 22.801], [3.97, 7.041, 16.31], [1.087, 8.222, 24.191], [1.085, 9.475, 22.608], [10.014, 7.942, 16.429], [6.336, 5.637, 23.09], [3.066, 5.244, 20.972], [1.09, 6.75, 22.803], [6.336, 4.262, 24.561], [8.084, 9.477, 22.608], [9.837, 5.639, 23.091], [4.589, 2.97, 24.192], [9.754, 4.693, 16.851], [0.979, 3.763, 16.906], [9.598, 1.542, 19.164], [8.719, 6.505, 18.955], [8.087, 6.753, 22.801], [7.678, 7.135, 15.039], [5.804, 2.025, 16.955], [1.09, 4.224, 22.611], [4.248, 7.659, 18.895], [6.452, 2.977, 20.718], [8.633, 6.562, 16.896], [0.966, 9.029, 20.508], [4.806, 4.122, 20.532], [2.839, 1.822, 24.618], [2.837, 4.263, 24.569], [1.577, 9.873, 18.745], [8.218, 4.108, 20.479], [9.832, 1.824, 24.618], [2.839, 7.074, 24.619], [7.021, 5.274, 17.326], [2.25, 4.938, 18.076], [2.635, 6.38, 19.508], [6.401, 8.168, 20.224], [6.336, 9.514, 24.566], [8.088, 1.505, 22.792], [4.587, 6.752, 22.799], [6.232, 0.064, 20.996], [9.835, 0.388, 23.092], [4.524, 9.16, 20.521], [6.336, 7.071, 24.618], [9.837, 7.073, 24.617], [4.593, 9.476, 22.606], [4.584, 4.225, 22.61], [2.837, 0.388, 23.091], [0.983, 2.338, 18.59], [4.698, 5.187, 18.683], [1.086, 1.5, 22.808], [2.636, 1.225, 19.137], [4.589, 8.221, 24.19], [9.963, 0.076, 20.753], [2.837, 9.514, 24.56], [8.087, 2.972, 24.187], [3.883, 5.143, 16.705], [4.061, 2.526, 19.639], [8.087, 4.229, 22.605], [6.342, 1.82, 24.615], [8.086, 8.222, 24.192], [9.836, 4.265, 24.562], [6.339, 0.385, 23.09], [2.768, 0.188, 20.951], [6.416, 5.516, 20.686], [6.244, 6.641, 18.834], [7.98, 9.41, 20.526], [8.042, 2.948, 18.694], [1.087, 2.973, 24.195], [8.011, 0.191, 19.02], [2.838, 5.635, 23.095], [9.832, 9.515, 24.563], [9.542, 8.07, 20.606], [0.55, 7.624, 14.032], [0.714, 7.005, 19.523], [9.555, 2.736, 20.708], [7.748, 3.337, 16.565], [7.757, 6.137, 14.098], [4.216, 1.979, 14.762], [0.117, 5.566, 13.328], [6.991, 7.904, 17.415], [2.91, 7.215, 14.371], [2.172, 4.907, 15.588], [7.882, 0.912, 12.492], [9.64, 5.624, 20.909], [5.015, 4.428, 15.21], [3.264, 9.104, 17.367], [4.4, 10.374, 18.928], [8.692, 5.178, 14.331], [2.754, 8.067, 20.806], [8.879, 2.057, 14.636], [9.743, 6.74, 20.002], [6.346, 8.848, 15.479], [6.145, 1.446, 19.186]]}, "structure_after_r2SCAN": {"cell_angstrom": [10.5, 10.5, 30.0], "elements": "O O O O O O O O O O Si O O Si O Si O Si Si Si O O Si O Si Si O O O O O O O O O Si Si Si Si O O O O Si Si Si Si O O O O O O Si O Si Si Si O Si Si O O O Si O O O O O O O O O Hf O O Hf O O O O Hf Hf O Hf Hf O O O O O O O Hf Hf Hf O O O Hf O O O O Hf O O O O O Hf Hf O O O O Hf O O O Hf Hf O O Hf Hf O O O Hf O Hf O O Hf Hf O Hf O Hf O O O O O Dy B O Dy O Dy O O O O Dy O O O O B Dy Dy", "tags": "11111101011001100110110011000111111010000000110010101101010001010100000021221212222211112112111112211221111222121222221121212211222221111121221111111111111111111111", "positions_angstrom": [[9.925, 3.517, 10.642], [1.984, 9.086, 15.586], [8.876, 9.804, 10.849], [0.581, 0.98, 10.898], [2.227, 5.89, 12.724], [6.553, 2.998, 13.764], [4.453, 9.65, 7.143], [7.096, 0.537, 14.839], [8.537, 1.467, 6.694], [9.651, 5.952, 11.548], [3.002, 4.75, 11.85], [7.376, 3.233, 5.381], [0.946, 4.693, 7.383], [5.022, 3.564, 14.01], [6.109, 10.447, 10.885], [6.876, 3.673, 9.305], [5.668, 2.308, 6.906], [4.547, 1.682, 16.131], [0.812, 2.654, 10.698], [7.638, 4.477, 6.422], [7.603, 4.643, 10.36], [6.954, 2.12, 9.776], [7.037, 1.801, 6.167], [3.736, 7.984, 9.202], [10.122, 1.755, 15.422], [10.161, 10.31, 9.996], [4.227, 7.091, 6.795], [0.634, 2.072, 6.975], [2.06, 8.692, 7.276], [7.114, 8.911, 12.623], [4.276, 4.106, 12.669], [3.651, 5.55, 10.52], [0.821, 2.85, 15.329], [1.889, 3.507, 11.662], [10.45, 10.685, 15.018], [10.15, 5.696, 7.407], [7.521, 10.171, 11.674], [1.544, 3.213, 7.712], [5.978, 0.838, 9.554], [6.539, 0.26, 5.79], [0.088, 8.867, 9.109], [5.784, 6.479, 8.772], [7.687, 3.846, 7.92], [4.573, 2.698, 8.032], [6.023, 7.667, 12.595], [4.603, 6.77, 9.906], [0.469, 8.68, 7.527], [9.09, 5.178, 6.282], [5.376, 7.419, 11.16], [5.279, 3.87, 8.947], [4.911, 8.089, 13.696], [10.352, 9.984, 6.751], [3.19, 1.846, 17.029], [7.556, 1.69, 13.859], [9.738, 0.863, 8.882], [0.392, 9.091, 15.224], [5.798, 6.813, 7.165], [9.214, 4.996, 10.35], [4.536, 1.378, 8.988], [9.944, 0.983, 7.281], [3.575, 8.362, 7.613], [6.837, 6.325, 13.043], [6.461, 5.6, 6.336], [9.424, 2.044, 16.864], [6.073, 9.755, 7.006], [4.715, 10.555, 16.014], [9.519, 5.755, 8.9], [6.605, 8.215, 6.854], [3.15, 3.108, 7.372], [6.627, 10.364, 8.422], [1.504, 2.949, 9.3], [10.481, 7.232, 7.01], [4.594, 2.095, 22.682], [4.108, 7.442, 16.226], [1.092, 8.816, 24.072], [1.089, 10.07, 22.489], [9.983, 8.422, 16.373], [6.34, 6.232, 22.971], [3.07, 5.814, 20.85], [1.094, 7.345, 22.684], [6.34, 4.857, 24.442], [8.088, 10.072, 22.489], [9.841, 6.233, 22.972], [4.593, 3.564, 24.073], [9.859, 5.198, 16.768], [1.049, 4.236, 16.818], [9.594, 2.112, 19.021], [8.69, 6.882, 18.897], [8.091, 7.348, 22.682], [7.698, 7.434, 14.953], [5.82, 2.457, 16.827], [1.095, 4.819, 22.492], [4.276, 8.191, 18.802], [6.478, 3.555, 20.576], [8.652, 6.999, 16.835], [0.968, 9.579, 20.39], [4.811, 4.661, 20.44], [2.843, 2.417, 24.499], [2.841, 4.858, 24.45], [1.604, 10.38, 18.624], [8.231, 4.7, 20.324], [9.837, 2.418, 24.499], [2.843, 7.668, 24.5], [7.005, 5.74, 17.211], [2.328, 5.423, 17.951], [2.631, 6.909, 19.378], [6.428, 8.739, 20.094], [6.341, 10.108, 24.447], [8.092, 2.1, 22.673], [4.592, 7.347, 22.68], [6.237, 0.634, 20.871], [9.839, 0.982, 22.972], [4.543, 9.705, 20.417], [6.34, 7.666, 24.498], [9.841, 7.668, 24.498], [4.598, 10.071, 22.487], [4.589, 4.82, 22.491], [2.841, 0.982, 22.972], [1.011, 2.86, 18.444], [4.731, 5.714, 18.61], [1.09, 2.095, 22.689], [2.67, 1.739, 19.025], [4.593, 8.816, 24.071], [9.97, 0.643, 20.624], [2.842, 10.109, 24.44], [8.091, 3.566, 24.068], [4.027, 5.562, 16.643], [4.067, 3.078, 19.505], [8.092, 4.824, 22.486], [6.346, 2.415, 24.496], [8.091, 8.817, 24.073], [9.84, 4.86, 24.443], [6.344, 0.98, 22.971], [2.767, 0.746, 20.83], [6.396, 6.09, 20.609], [6.248, 7.183, 18.751], [7.993, 9.997, 20.416], [8.05, 3.487, 18.53], [1.091, 3.568, 24.076], [8.02, 0.761, 18.901], [2.842, 6.23, 22.976], [9.836, 10.109, 24.444], [9.523, 8.621, 20.402], [0.479, 7.951, 13.994], [0.702, 7.495, 19.385], [9.572, 3.337, 20.541], [7.75, 3.821, 16.363], [7.668, 6.33, 14.138], [4.231, 2.3, 14.652], [0.022, 5.862, 13.402], [7.047, 8.374, 17.304], [2.851, 7.41, 14.34], [2.303, 5.422, 15.478], [7.874, 1.05, 12.417], [9.676, 6.192, 20.842], [5.127, 4.725, 15.149], [3.279, 9.574, 17.275], [4.416, 10.907, 18.828], [8.543, 5.326, 14.447], [2.749, 8.618, 20.666], [8.936, 2.369, 14.427], [9.756, 7.257, 19.895], [6.297, 9.146, 15.346], [6.165, 2.008, 19.065]]}, "notes_on_the_results": {"known_limit": "Where our DFT code holds a lanthanide's 4f shell in the core, it uses pslibrary's PAW files with an added f projector. That projector was set by agreement with VASP, so a repeat in VASP isn't wholly independent. "}, "run_times": ["melt and quench of 2 cells with the learned potential PET-MAD, 64 runs (164 atoms): 3,274 to 5,510 s each on 4 vCPUs (AMD EPYC).", "r²SCAN relaxation in our DFT code, 128 runs (164 atoms): 138 to 979 s each on 16 vCPUs (AMD EPYC, Intel Xeon).", "HSE06 single point in our DFT code, 4 runs (164 atoms): 504 to 807 s each on 16 vCPUs (AMD EPYC)."]}